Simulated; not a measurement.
{"property": "core-level binding energies and their shifts (XPS)", "surface": "hydroxylated monoclinic ZrO₂(-111), with 4.5 bridging OH per nm²", "species": "What this step leaves on the surface.", "step": "First ligand exchange, on hydroxylated monoclinic ZrO₂(-111), with 4.5 bridging OH per nm²: TiCl₄ binds at O–H and loses Cl as HCl", "equation": "O–H* + TiCl₄ → O–TiCl₃* + HCl", "notation": "A star marks what is bound to the surface.", "molecules": ["TiCl₄, titanium tetrachloride", "HCl, hydrogen chloride"], "structure_from": "r²SCAN+rVV10 in our DFT code relaxed it, after a search with a learned potential. In that functional the step's energy is -1.94 eV, where a negative one is downhill. That doesn't show that the step occurs, and the product may have lower forms.", "series": ["Core levels after a step on several surfaces: TiCl₄ binds at X–H and loses Cl as HCl, changing the surface", "Core levels after a step on hydroxylated monoclinic ZrO₂(-111), with 4.5 bridging OH per nm²: MCl₄ binds at O–H and loses Cl as HCl, changing the central atom M", "Core levels after a step on hydroxylated monoclinic ZrO₂(-111), with 4.5 bridging OH per nm²: TiL₄ binds at O–H and loses L as HL, changing the ligand L"], "slab": "The slab was cut from the bulk crystal, with 3 trilayers, of which the lowest is held. Water was split on it, at places that were sought with the learned potential PET-MAD and ranked in r²SCAN+rVV10. Its back has the same ending, which is held too. Here its cell has 78 O, 36 Zr, 11 H, Ti and 3 Cl in all, on 1.33 nm², which makes 0.75 of the added species per nm². Every OH bridges two Zr, whereas half of those on the like face of HfO₂ are terminal, so the two differ in their sites as well as their cation.", "definition": "A binding energy is the energy that takes one electron out of that atom's core shell, with the other electrons relaxed and the nuclei held, as in the main line of an X-ray photoelectron spectrum (XPS). It counts from the clean face's vacuum level, with the substrate's own lines held where they are on the clean face, as spectra are aligned in practice. A measured spectrum counts from the sample's Fermi level, and so lies several eV lower, so it's the distances between the lines here, the substrate's included, that compare with one. A shift is this line less the other, so that a positive one is a higher binding energy. Its initial-state part is the change in the depth of the shell's Kohn–Sham level without a hole, and its final-state part is the rest, which is negative where the hole is better screened. Satellites, multiplets and vibrations are left out.", "method": "Plane-wave PAW DFT in VASP 6.6.1, in r²SCAN, HSE06 and PBEsol, all on that one structure, with a cutoff of 450 eV, real-space projectors, Gaussian smearing of 0.05 eV, the Γ point, and the Coulomb kernel cut off across the vacuum. The PAW files are O, Zr_sv, H, Ti_sv and Cl_GW. Each energy is the difference of two self-consistent total energies, with and without the hole (ΔSCF). The hole is spherical and has no spin, and the rest of the core is frozen. The runs have no spin. The electron leaves the slab. Our own classical correction turns the thin slab, with a hole in every cell, into a thick solid with one hole. It treats the hole as a charge in a layered dielectric (after Komsa and Pasquarello, Phys. Rev. Lett. 110, 095505, 2013), whose permittivity is the slab's own answer to a field in r²SCAN. With a hole the bands' fillings are held, with few or no empty bands, so VASP's warnings of too few bands and of their order are expected. The energy is minimised until a step gains under 3 meV, or for at most 16 steps (twice, if those still gain over 30), in PBEsol from the ground state's orbitals, and then in each other functional from the last one's. That aims at the state which grows out of the ground state, though where the hole pulls an empty level down, electrons can drift into it. Charges are Bader's, from critic2, and count the hole's own. They're only a rough guide to a shift, since a hole makes its atom's basin swell, and the border between two atoms of one element moves easily. So a species' gain of Bader electrons overstates what the hole draws from the slab, most of all where its atom is bonded to the surface. A bond here is a distance within about 0.4 Å of the sum of two covalent radii.", "scale": "The calculation gives only differences, so each functional is made to match one measured line of each element, which no shift depends on: Ti 2p3/2 at 453.8 eV from the Fermi level in titanium (as given by the X-Ray Data Booklet), with HSE06 made to match r²SCAN on TiCl4 gas instead; Cl 2p3/2 at 207.39 eV in HCl gas (as given by Beach, 1985); Zr 3d5/2 at 178.8 eV from the Fermi level in zirconium (as given by the X-Ray Data Booklet), with HSE06 made to match r²SCAN on ZrCl4 gas instead; O 1s at 539.9 eV in H2O gas (as given by Ozaki et al., 2016). ", "known_errors": "Our lab check was on OH, water and small molecules on oxides, half of them on TiO₂. r²SCAN missed 14 measured shifts between two lines of one element in one sample by 0.30 eV on average, or 11% of their mean size (HSE06 by 0.31 eV and PBEsol by 0.29 eV), and by 1.1 at most, and had the right sign in 14 of the 14 of 0.2 eV or more. It missed 4 distances between lines of unlike elements by 0.34 eV on average, or 0.16% (HSE06 by 0.26 eV and PBEsol by 0.53 eV), and by 0.5 at most. That met our own marks. It had no case like this one, with such a species on this sort of substrate, so these values' errors may be larger. A transition metal's own line in a compound is less sure: r²SCAN missed 6 measured shifts of Ti, Cr, Fe and Co between gases by 0.45 eV on average, or 18% (HSE06 by 0.30 eV). The scale of Ti and Zr is set in a metallic crystal, and carries over to other materials less well. On such scales r²SCAN's binding energies of gases were off from measurements by -0.1 to +0.1 eV for Sn, -1.2 to -0.3 eV for Ti, -1.1 to -0.3 eV for Cr, +0.3 to +0.4 eV for Fe and +0.2 to +0.9 eV for Co (at most 0.3%), and no other element was tested. A distance between such a line and another element's has that error too, and shifts between like compounds should be surer. On the molecules by which we chose the PAW files, r²SCAN's shifts differed on average from those of all-electron PySCF, whose whole core relaxes, by 0.09 eV for Ti (3%; 3 molecules; 0.10 eV in the final-state part alone), 0.09 eV for Cl (3%; 7 molecules; 0.03 eV in the final-state part alone), 0.05 eV for Zr (2%; 4 molecules; 0.05 eV in the final-state part alone) and 0.03 eV for O (2%; 8 molecules; 0.05 eV in the final-state part alone). In tests on a few insulators and semiconductors, a line moved by 0.03 eV on average and 0.16 at most with the holes twice as far apart, at the same coverage (21 holes, in PBEsol); by 0.03 eV on average and 0.10 at most with a thicker slab (9 holes, in PBEsol); by 0.01 eV on average and 0.08 at most with a finer k-mesh (15 holes, in PBEsol); by 0.03 eV on average and 0.13 at most with a cutoff of 600 eV and exact projectors (9 holes, in r²SCAN). Between our thin slabs of one compound, the distance of the substrate's own lines from each other varies by up to about 0.4 eV (0.7 in SrTiO₃). No shift of a surface species from a free molecule was checked against measurements, and such a one also has the error of the face's vacuum level. The lines are for this coverage, and include the field of the species in the other cells. In three PBEsol tests outside metals, a quarter of the coverage moved a line by 0.14 to 0.37 eV, or 14 to 27% of the species' change to the vacuum level. A line also depends on its structure: bonds 0.02 Å shorter moved one molecule's Hf 4f by 0.22 eV.", "substrate": {"about": "Its own lines are of a hole on one atom near the clean slab's middle, which is only 5 Å under its outermost atoms, moved by their initial-state shifts to the mean of that element's atoms there.", "binding_energy_eV": {"Zr 3d5/2": {"r²SCAN": 186.1, "HSE06": 186.12, "PBEsol": 185.78}, "O 1s": {"r²SCAN": 534.66, "HSE06": 534.63, "PBEsol": 534.83}}, "standard_deviation_of_those_atoms'_levels_in_r²SCAN_eV": {"Zr": 0.05, "O": 0.22}, "electronic_permittivity_in_the_slab's_middle_in_r²SCAN": 4.9, "change_of_the_vacuum_level_from_the_clean_face's_in_r²SCAN_eV": 1.07}, "lines": [{"line": "Ti 2p3/2", "atom": "Ti1", "which_is": "Ti in Cl3Ti, bonded to 3 Cl, and to 2 O of the surface", "atoms_like_it_with_itself": 1, "bond_lengths_ang": {"Cl": [2.25, 2.36, 2.38], "surface O": [1.7, 2.0]}, "height_over_the_clean_face's_outermost_heavy_atom_ang": 1.1, "doubt": "Its energy was slow to settle, probably as electrons drifted into a level that the hole pulls down. So every functional's value may include some or all of that transfer, and a measured line may be split, or lie higher. ", "binding_energy_eV": {"r²SCAN": 462.1, "HSE06": 462.19, "PBEsol": 461.74}, "shifts": [{"from": "free TiCl4's Ti bonded to 4 Cl", "eV": {"r²SCAN": -2.86, "HSE06": -2.76, "PBEsol": -2.81}, "initial-state_part_in_r²SCAN_eV": -1.66, "final-state_part_in_r²SCAN_eV": -1.2}], "in_r²SCAN": {"bader_charge_without_and_with_the_hole_e": [2.11, 1.87], "species'_gain_of_bader_electrons_with_the_hole": 0.64, "correction_for_the_hole's_images_already_included_eV": 2.6}}, {"line": "Cl 2p3/2", "atom": "Cl2", "which_is": "Cl in Cl3Ti, bonded to Ti, and to Zr of the surface", "atoms_like_it_with_itself": 1, "bond_lengths_ang": {"Ti": [2.38], "surface Zr": [2.76]}, "height_over_the_clean_face's_outermost_heavy_atom_ang": 1.1, "binding_energy_eV": {"r²SCAN": 203.36, "HSE06": 203.41, "PBEsol": 203.38}, "shifts": [{"from": "free TiCl4's Cl bonded to Ti", "eV": {"r²SCAN": -2.66, "HSE06": -2.66, "PBEsol": -2.65}, "initial-state_part_in_r²SCAN_eV": -1.54, "final-state_part_in_r²SCAN_eV": -1.12}], "in_r²SCAN": {"bader_charge_without_and_with_the_hole_e": [-0.67, 0.03], "species'_gain_of_bader_electrons_with_the_hole": 0.24, "correction_for_the_hole's_images_already_included_eV": 2.58}}, {"line": "Cl 2p3/2", "atom": "Cl3", "which_is": "Cl in Cl3Ti, bonded to Ti, and to Zr of the surface", "atoms_like_it_with_itself": 1, "bond_lengths_ang": {"Ti": [2.36], "surface Zr": [2.72]}, "height_over_the_clean_face's_outermost_heavy_atom_ang": 0.9, "binding_energy_eV": {"r²SCAN": 203.91, "HSE06": 203.96, "PBEsol": 203.91}, "shifts": [{"from": "free TiCl4's Cl bonded to Ti", "eV": {"r²SCAN": -2.11, "HSE06": -2.1, "PBEsol": -2.12}, "initial-state_part_in_r²SCAN_eV": -0.99, "final-state_part_in_r²SCAN_eV": -1.12}], "in_r²SCAN": {"bader_charge_without_and_with_the_hole_e": [-0.67, 0.02], "species'_gain_of_bader_electrons_with_the_hole": 0.23, "correction_for_the_hole's_images_already_included_eV": 2.57}}, {"line": "Cl 2p3/2", "atom": "Cl4", "which_is": "Cl in Cl3Ti, bonded to Ti", "atoms_like_it_with_itself": 1, "bond_lengths_ang": {"Ti": [2.25]}, "height_over_the_clean_face's_outermost_heavy_atom_ang": 3.4, "binding_energy_eV": {"r²SCAN": 202.73, "HSE06": 202.77, "PBEsol": 202.8}, "shifts": [{"from": "free TiCl4's Cl bonded to Ti", "eV": {"r²SCAN": -3.3, "HSE06": -3.3, "PBEsol": -3.23}, "initial-state_part_in_r²SCAN_eV": -2.24, "final-state_part_in_r²SCAN_eV": -1.06}], "in_r²SCAN": {"bader_charge_without_and_with_the_hole_e": [-0.59, 0.09], "species'_gain_of_bader_electrons_with_the_hole": 0.29, "correction_for_the_hole's_images_already_included_eV": 2.85}}, {"line": "Zr 3d5/2", "atom": "Zr5", "which_is": "surface Zr bonded to 6 O, and to Cl of the species", "atoms_like_it_with_itself": 2, "bond_lengths_ang": {"O": [2.04, 2.08, 2.08, 2.15, 2.25, 2.3], "species Cl": [2.76]}, "height_over_the_clean_face's_outermost_heavy_atom_ang": -1.6, "binding_energy_eV": {"r²SCAN": 186.16, "HSE06": 186.18, "PBEsol": 185.83}, "shifts": [{"from": "the substrate's own line", "eV": {"r²SCAN": 0.06, "HSE06": 0.06, "PBEsol": 0.05}, "initial-state_part_in_r²SCAN_eV": 0.02, "final-state_part_in_r²SCAN_eV": 0.04}], "in_r²SCAN": {"bader_charge_without_and_with_the_hole_e": [2.63, 2.68], "range_of_the_like_atoms'_initial-state_shifts_from_this_one_eV": [0.0, 0.18], "correction_for_the_hole's_images_already_included_eV": 2.31}}, {"line": "O 1s", "atom": "O6", "which_is": "surface O bonded to 3 Zr, and to Ti of the species", "atoms_like_it_with_itself": 1, "bond_lengths_ang": {"Zr": [2.23, 2.25, 2.44], "species Ti": [2.0]}, "height_over_the_clean_face's_outermost_heavy_atom_ang": -0.8, "binding_energy_eV": {"r²SCAN": 534.87, "HSE06": 534.92, "PBEsol": 535.01}, "shifts": [{"from": "the substrate's own line", "eV": {"r²SCAN": 0.21, "HSE06": 0.28, "PBEsol": 0.18}, "initial-state_part_in_r²SCAN_eV": 0.33, "final-state_part_in_r²SCAN_eV": -0.12}], "in_r²SCAN": {"bader_charge_without_and_with_the_hole_e": [-1.33, -0.84], "correction_for_the_hole's_images_already_included_eV": 2.43}}, {"line": "O 1s", "atom": "O7", "which_is": "surface O bonded to Zr, and to Ti of the species", "atoms_like_it_with_itself": 1, "bond_lengths_ang": {"Zr": [2.12], "species Ti": [1.7]}, "height_over_the_clean_face's_outermost_heavy_atom_ang": 0.8, "binding_energy_eV": {"r²SCAN": 534.89, "HSE06": 534.92, "PBEsol": 535.02}, "shifts": [{"from": "the substrate's own line", "eV": {"r²SCAN": 0.23, "HSE06": 0.28, "PBEsol": 0.19}, "initial-state_part_in_r²SCAN_eV": 0.29, "final-state_part_in_r²SCAN_eV": -0.06}], "in_r²SCAN": {"bader_charge_without_and_with_the_hole_e": [-1.04, -0.67], "correction_for_the_hole's_images_already_included_eV": 2.58}}], "agreement_of_the_functionals": {"shifts_whose_sign_they_agree_on": 6, "shifts_whose_sign_they_disagree_on": 0, "other_shifts_within_0.1_eV_of_zero_in_one_or_more": 1, "their_mean_span": "0.06 eV, or 4% of the shifts' mean size"}, "clean_face's_top_atoms'_binding_energies_in_r²SCAN_eV": ["O bonded to H and 2 Zr, 0.0 Å deep: 535.68", "O bonded to H and 2 Zr, 0.3 Å deep: 536.22", "Zr bonded to 7 O, 1.2 Å deep: 186.55", "O bonded to 3 Zr, 1.2 Å deep: 534.07", "Zr bonded to 6 O, 1.7 Å deep: 185.88", "O bonded to 4 Zr, 2.6 Å deep: 534.58", "Zr bonded to 7 O, 2.0 Å deep: 186.24", "O bonded to 3 Zr, 1.8 Å deep: 534.34", "O bonded to 3 Zr, 2.8 Å deep: 534.17"], "structure": {"about": "In Å, with z along the outward normal. The atoms with lines are numbered, and the rest of the species and the slab's nearest atoms follow.", "cell_ang": [[11.97, 0.0, 0.0], [-4.981, 11.115, 0.0], [0.0, 0.0, 24.0]], "atoms": ["Ti1 0.00 0.00 0.00", "Cl2 1.28 -2.00 -0.05", "Cl3 -2.35 0.10 -0.20", "Cl4 -0.13 -0.10 2.24", "Zr5 0.56 -2.32 -2.69", "O6 -0.07 -0.29 -1.98", "O7 0.64 1.55 -0.29", "O 0.51 -2.68 -4.70", "O 2.52 -1.70 -2.98", "O -0.74 -3.81 -2.05", "Zr 1.09 1.82 -2.34", "O 1.75 -4.10 -2.45", "Zr -2.04 0.17 -2.90", "O -1.54 -1.80 -3.47", "H 3.12 0.91 -0.62", "O 2.82 0.72 -1.51", "H -3.15 -2.38 -0.82", "O -0.73 1.73 -3.63", "O -0.04 3.63 -2.07", "H 4.05 -1.76 -0.71", "O -3.97 -0.44 -2.65", "O 2.06 0.90 -3.94", "O -3.10 1.99 -2.71", "O 2.48 3.36 -2.38", "Zr 3.69 -3.49 -2.85", "Zr 0.26 -5.72 -2.38", "Zr -1.23 -1.73 -5.58", "Zr -2.53 -3.79 -3.13", "O 4.55 -2.43 -1.18", "O -3.65 -2.94 -1.42"]}, "run_times": ["the ground state of a slab in VASP, in PBEsol and then r²SCAN and then HSE06, with its answer to a field (129 atoms): 5,177 s on 16 vCPUs (AMD EPYC).", "a core hole of a slab in VASP, in PBEsol and then r²SCAN and then HSE06, 7 runs (129 atoms): 1,872 to 3,402 s each on 16 vCPUs (AMD EPYC, Intel Xeon)."]}